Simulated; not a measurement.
{"formula": "Ce5Y2O13", "space_group": "R3m", "property": "band gap", "method": {"name": "HSE06, without phonons or spin–orbit coupling, but for the values that name the coupling", "program": "dft", "known_error": "In our three tests on gaps that end in an empty f level, HSE06 without spin–orbit coupling lay 0 to 1.1 eV above the measured optical gap."}, "notes": ["HSE06's band edges were sought on its k-mesh, at points where the ground state's bands lie at or near their edges, and where its own levels pointed to a narrower gap. So a place that symmetry doesn't fix is usually taken from those bands, and is only rough.", "The change that spin–orbit coupling makes to the gap is from HSE06 made self-consistent with it.", "Coordinates of k are in the reciprocal axes of the conventional cell."], "values": {"band_gap_eV": 2.72, "gap_type": "indirect", "valence_top_at": "near k = (0.23, 0, 0.23)", "conduction_bottom_at": "zone-boundary point k = (0, 0.5, 1)", "least_direct_gap_eV": 2.8, "least_direct_gap_at": "near k = (0.3, 0.28, 0.22)", "band_gap_with_spin_orbit_eV": 2.61, "least_direct_gap_with_spin_orbit_eV": 2.67}, "structure": {"cell": {"a": 3.808, "c": 66.497}, "sites": [["Ce", "3a", 0, 0, 0], ["Ce", "3a", 0, 0, 0.1433], ["Ce", "3a", 0, 0, 0.2857], ["Ce", "3a", 0, 0, 0.4289], ["Ce", "3a", 0, 0, 0.7144], ["Y", "3a", 0, 0, 0.5718], ["Y", "3a", 0, 0, 0.8548], ["O", "3a", 0, 0, 0.0348], ["O", "3a", 0, 0, 0.1066], ["O", "3a", 0, 0, 0.1782], ["O", "3a", 0, 0, 0.2445], ["O", "3a", 0, 0, 0.3204], ["O", "3a", 0, 0, 0.3922], ["O", "3a", 0, 0, 0.4637], ["O", "3a", 0, 0, 0.5401], ["O", "3a", 0, 0, 0.6066], ["O", "3a", 0, 0, 0.6777], ["O", "3a", 0, 0, 0.7493], ["O", "3a", 0, 0, 0.8209], ["O", "3a", 0, 0, 0.9635]], "relaxed_in": "r²SCAN", "starting_structure": "a calculated one from the Materials Project"}, "ground_state": {"method": "r²SCAN", "program": "dft", "energy_above_hull_meV_per_atom": 47, "band_gap_eV": 1.52, "magnetic_order": "none"}, "run_times": {"this_property": ["HSE06 single point with band energies (20 atoms, 49 k-points, bands at 7 k-points): 5.2 min on 16 vCPUs (Intel Xeon).", "r²SCAN+SOC single point with band energies (20 atoms, 25 k-points, with a search for the band edges over many further k-points): 33 s on 16 vCPUs (Intel Xeon).", "HSE06+SOC single point with band energies (20 atoms, 49 k-points, bands at 5 k-points): 11 min on 32 vCPUs (Intel Xeon).", "Together these used 7.3 vCPU-hours."]}}